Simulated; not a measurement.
{"formula": "TlCuOsCl6", "space_group": "C2", "property": "Mössbauer parameters", "of": {"nucleus": "189Os"}, "method": {"name": "r²SCAN+rVV10", "program": "dft", "known_error": "These runs use the DFT code's usual PAW data, as the ground state did."}, "notes": ["The parameters are for atoms at rest. Velocities are for the γ ray of 36.2 keV. The coupling is eQVzz, for the ground level's tabulated quadrupole moment Q of +860 mb (Stone, IAEA, INDC(NDS)-0833, 2021).", "The hyperfine field rests on the calculated magnetic order, leaves out its orbital and dipolar parts, which can be as large, and isn't given as a value. It has hardly been tested at this nucleus, and may be several times off.", "The isomer shift is against a source of ¹⁸⁹Ir, from the density at the nucleus by a straight line that is fitted to the measured shifts of 5 sites. So few sites, none of them in an alloy, make the known error itself unsure, and three of them are complex ions, which we calculated in salts of our own choice. We haven't compared this nucleus's calculated couplings with measured ones.", "Spin–orbit coupling is left out, which can move the gradients at and beside Tl and Os. In our tests it moved some heavy elements' by next to nothing, and Bi's in Bi₂Se₃ by over half.", "The gradients are those of the magnetic state, whose order, uneven filling of the orbitals or slight distortion can give a site a gradient or an asymmetry that the structure's symmetry forbids.", "The gradient at Os depends on how its open d shell is filled, which spin–orbit coupling, left out here, can change. In our tests on four salts of Fe with nearly degenerate d orbitals, the splittings were mostly 1.6 to 3 times too large.", "The remaining notes are on the crystal's structure and ground state.", "r²SCAN binds monovalent Cu in halides too weakly against divalent Cu and the metal, by 0.3 to 0.5 eV for each Cu atom in our tests against measurement. So it makes the real CuCl, CuBr and CuI unstable, and halides with less Cu too stable.", "Without a U, the gap in r²SCAN+rVV10 of a compound with moments on an open d shell can be several times too narrow.", "With spin–orbit coupling a gap in r²SCAN+rVV10 is usually too narrow, so it needn't be nearer the real one than the gap without.", "The magnetic orders were compared without spin–orbit coupling, which is strong on Os, and can change which is lowest.", "r²SCAN+rVV10 can choose the wrong magnetic order, or give one to a crystal that really has none."], "caution": "The crystal's structure or ground state is in some doubt; see the notes after the results.", "structure": {"cell": {"a": 6.453, "b": 10.503, "c": 6.941, "beta": 92.59}, "sites": [["Tl", "2a", 0, 0, 0], ["Cu", "2b", 0, 0.6884, 0.5], ["Os", "2b", 0, 0.3484, 0.5], ["Cl", "4c", 0.1335, 0.5182, 0.6957], ["Cl", "4c", 0.159, 0.203, 0.7099], ["Cl", "4c", 0.1961, 0.841, 0.6729]], "relaxed_in": "r²SCAN+rVV10", "starting_structure": "a calculated one from the Alexandria database"}, "values": {"sites": {"Os": {"isomer_shift_mm_per_s": 1.47, "quadrupole_coupling_mm_per_s": -19.99, "Vzz_1e21_V_per_m2": -28.1, "asymmetry": 0.01, "Vzz_axis": "towards a neighbouring Cl", "contact_hyperfine_field_T": null}}}, "ground_state": {"method": "r²SCAN+rVV10", "program": "dft", "energy_above_hull_meV_per_atom": 85, "magnetic_order": "ferromagnetic"}, "notes_on_the_results": {"notes": ["At Os the calculation gives a contact hyperfine field of −36.8 T, counted as positive along the crystal's net spin moment.", "By Löwdin's projections in the DFT code, Os's d orbitals hold 6.55 electrons, and dxy + dx²−y² − (dxz + dyz)/2 − dz² is −0.47, with z along the axis of Vzz. These counts move charge from anions to cations, so they compare only between sites with like neighbours, and to about 0.03 electron. A positive imbalance makes Vzz more positive, but uneven p orbitals, which aren't counted, often outweigh it.", "The remaining notes are on the crystal's structure and ground state.", "The crystal's relaxation began in space group P312 with 9 atoms in the primitive cell, and didn't keep that symmetry."]}, "run_times": {"this_property": ["r²SCAN+rVV10 single point with electric field gradients (36 atoms, 128 k-points, spin-polarised): 5.1 min on 16 vCPUs (Intel Xeon).", "r²SCAN+rVV10 single point (36 atoms, 128 k-points, spin-polarised): 10 min on 16 vCPUs (Intel Xeon).", "Together these used 4.1 vCPU-hours."]}}